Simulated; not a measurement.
{"formula": "BaSi4O9", "space_group": "P321", "property": "point defect", "of": {"defect": "K on Ba's site"}, "method": {"name": "r²SCAN supercell at one k-point, searched from several starting structures in PBEsol, corrected for its size, and set against HSE06's band edges", "program": "VASP 6.6.1, with our DFT code for the band edges and the permittivity, and pydefect 0.10.1 for the correction", "known_error": "Twenty-four acceptors' levels were 0.26 eV from measured ones on average, and mostly too deep, and localised holes were up to 0.8 eV too deep; formation energies were 0.5 eV off for Schottky and Frenkel pairs, nearly all in halides, and a like calculation of neutral oxygen vacancies was 0.8 eV off."}, "notes": ["Charges from +1 to −1 were calculated, in a supercell of 126 atoms whose images lie 11.3 Å apart. There, at one mean-value k-point, away from Γ, VASP relaxed ten defect structures with PBEsol, and then, with r²SCAN, the best at each charge that the defect held. A relaxation stops, often at its first step in the second functional, once it is predicted to gain under 4 meV more in the first or 8 meV in the second, and that gain is counted. One that runs out of steps may have up to 50 meV left. The size correction (after Kumagai and Oba) uses a static permittivity of 8.3 to 9.2 by axis.", "The remaining notes are on the crystal's structure and ground state.", "The measured crystal that matches it was made under high pressure, and may be only metastable at normal pressure.", "A real form can lie above another if it is made at high pressure or temperature. DFT can also misrank two forms, as r²SCAN puts rutile above anatase, and hcp Co above bcc.", "The gap in r²SCAN is typically 20 to 30% too narrow, by our tests."], "caution": "Some of these results are doubtful; see the notes after them.", "values": {"host_band_gap_eV": 6.45, "stable_charges": [0, -1], "further_charges_may_be_stable": true, "transition_levels": [{"charges": "0/-1", "above_valence_band_eV": 1.44, "below_conduction_band_eV": 5.01, "kind": "hole localised at the defect"}], "formation_energy_with_fermi_level_at_valence_band_top_eV": {"0": 1.49, "-1": 2.93}, "formation_energy_with_fermi_level_in_mid_gap_eV": -0.3, "growth_for_these_energies": {"favours_the_defect": "most", "chemical_potentials_from_elements_at_0_K_eV": {"K": -2.81, "Ba": -6.17}, "in_equilibrium_with": ["the phases into which the crystal would decompose, in its place", "O₂ gas at 1000 K and 1 bar", "solid SiO₂ from the Materials Project", "solid BaSi₂O₅ from the Materials Project", "solid K₂Si₇O₁₅ (structure by analogy)"]}, "unpaired_electrons": {"0": 1, "-1": 0}, "capture_of_a_carrier": {"charge_before": 0, "captures": "electron", "zero_phonon_line_eV": 5.02, "relaxation_energy_eV": 1.58, "mean_phonon_energy_meV": 82, "huang_rhys_factor": 19.3, "classical_barrier_to_nonradiative_capture_eV": 1.88, "emission_peak_if_radiative_eV": 3.44, "emission_width_at_300_K_eV": 0.88}}, "structure": {"cell": {"a": 11.266, "c": 4.487}, "sites": [["Ba", "3e", 0.3343, 0, 0], ["Si", "1a", 0, 0, 0], ["Si", "2d", "1/3", "2/3", 0.9032], ["Si", "3f", 0.8188, 0, 0.5], ["Si", "6g", 0.1477, 0.6649, 0.4125], ["O", "3f", 0.5289, 0, 0.5], ["O", "6g", 0.0713, 0.1491, 0.7657], ["O", "6g", 0.1114, 0.7863, 0.33], ["O", "6g", 0.186, 0.6018, 0.1308], ["O", "6g", 0.2586, 0.7406, 0.6759]], "relaxed_in": "r²SCAN", "starting_structure": "a measured one from the Crystallography Open Database"}, "ground_state": {"method": "r²SCAN", "program": "our DFT code", "energy_above_hull_meV_per_atom": 30, "magnetic_order": "none"}, "notes_on_the_results": {"notes": ["Aligned by the mean electrostatic potential, HSE06's valence-band top lies 0.86 eV below r²SCAN's, and its conduction-band bottom 0.31 eV above r²SCAN's, whose gap is 5.29 eV with the supercell's settings. Unless it is said below, a deep level stays put while those edges move, so its depth changes by that edge's shift.", "At the level (0/−1) the hole is localised on a single O (one with 1 K and 2 Si neighbours). Its energy is taken from the orbital that it empties, in the distorted cell with that orbital filled, since r²SCAN would spread it out, and moves with the valence-band top from r²SCAN to HSE06. It isn't known whether the defect can turn positive, since no starting structure put a second hole into the first one's distortion.", "At a charge of −1, it has 10 O at 2.78 to 3.21 Å, where Ba had 10 O at 2.74 to 3.14 Å. At a charge of 0 the defect has the localised hole. 76% of its orbital is on one O, with 12% on another O nearby. The first O's 2 bonds to Si, of 1.61 to 1.77 Å, lengthen by between 0.09 and 0.22 Å, and its bond to K, of 2.81 Å, lengthens by 0.11 Å.", "These energies put the crystal 30 meV per atom above its competing phases of other formulas, which is within the functional's error, so it is taken as level with them, which narrows the chemical potentials' range or fixes them.", "At a charge of 0 the defect can capture an electron from the conduction-band bottom, which frees 5.02 eV. The atoms then move, by 2.5 amu^½ Å in mass-weighted distance, and give 1.58 eV to phonons, so the emission peaks at 3.44 eV. Of that relaxation, 0.37 eV is the correction for the cell's size, mostly for the ions' polarisation beyond it. The motion and its forces are only those within the cell. By the forces that set off that motion, the phonons' mean energy is 82 meV, and so the Huang–Rhys factor is 19. That makes the band 0.84 eV wide at half its height in the cold, and 0.88 eV at 300 K. The two states' parabolas cross 1.9 eV up, which is the classical barrier to capture without light. Any error in HSE06's gap passes into these energies. Stiff modes rule the phonons' mean energy, so the Huang–Rhys factor is a lower bound. In our tests in GaN, this method's emission peaks were 0.15 to 0.9 eV too low.", "By this method a hole also traps itself in the perfect crystal, by 0.83 eV, so no more than the rest of its depth binds it to the defect.", "With the Fermi level at the valence-band top, the formation energy is 3.85 eV at a charge of +1. By these runs that charge is never stable, and in a larger cell the defect may not keep it.", "O₂ is taken as no richer than at 1000 K and 1 bar, and all else is at 0 K. With the Fermi level less than 3.52 eV below the conduction-band bottom its energy is below zero, so it would form until it had pushed the Fermi level back.", "Only the nearest neighbours are listed, so longer bonds may be left out. HSE06 often makes so wide a gap too narrow, by a few tenths of an eV or, in the widest, by over 2 eV, so levels may lie further from one edge or both than is given, and one just inside the true gap may be missed. The edges' error also passes into the formation energies of charged states, and of those with a shallow or localised carrier.", "The remaining notes are on the crystal's structure and ground state.", "The crystal's relaxation began in space group P3 with 42 atoms in the primitive cell, and ended within 0.03 Å of the higher symmetry of space group P321.", "Another structure of this formula, one from the Materials Project in space group P-6c2, lies 21 meV per atom below the crystal."]}, "run_times": {"this_property": ["Our DFT code, r²SCAN single point (42 atoms, 20 k-points): 67 s on 4 vCPUs (AMD EPYC 7R43).", "Our DFT code, HSE06 single point with band energies (42 atoms, 20 k-points, bands at 1 k-point): 3.0 min on 16 vCPUs (AMD EPYC).", "Our DFT code, r²SCAN single point with band energies (42 atoms, 45 k-points, bands at 4 k-points): 14 s on 16 vCPUs (AMD EPYC).", "Our DFT code, r²SCAN DFPT Γ-point phonons, permittivity and Born charges with their ground state (42 atoms, 20 k-points, further k-points of its own for the field's response): 2.5 min on 16 vCPUs (AMD EPYC).", "pydefect, finite-size charge corrections, 18 runs: 2 to 4 s each on 4 vCPUs, summing to 48 s.", "Its runs, timed or not, include those on the perfect crystal, and any on an element, but not those behind its hull of competing phases."]}}